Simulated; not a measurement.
{"formula": "Mn2GaGe", "space_group": "I4mm", "property": "electric field gradients and quadrupole couplings", "method": {"name": "r²SCAN", "program": "dft", "known_error": "In our tests on 74 crystals, none a known magnet or with a U, 83 quadrupole couplings lay typically 10% from the measured ones, but small ones can be far off, and in four salts with nearly degenerate d orbitals Fe's Mössbauer splittings were mostly 1.6 to 3 times too large."}, "notes": ["The gradients are for atoms at rest. Vzz is the tensor's principal value of largest size. A coupling is the size of eQVzz/h, for the isotope's tabulated quadrupole moment Q (Stone, IAEA, INDC(NDS)-0833, 2021). A site's number counts its element's sites in the structure's order.", "The gradients are those of the magnetic state, whose order, uneven filling of the orbitals or slight distortion can give a site a gradient or an asymmetry that the structure's symmetry forbids. Where it makes a site's atoms differ, the largest is given. An NQR line leaves out the hyperfine field of that order, which would split it.", "The remaining notes are on the crystal's structure and ground state.", "r²SCAN can give a metal moments that are too large, or that the real one lacks, and can choose the wrong order.", "r²SCAN's large moments on Mn made several metals' volumes over 5% too large in our tests."], "caution": "Some of these results are doubtful; see the notes after them.", "values": {"sites": {"Mn1": {"Vzz_1e21_V_per_m2": 0.09, "asymmetry": 0.0, "isotope": "55Mn", "quadrupole_coupling_size_MHz": 0.743, "highest_NQR_line_MHz": 0.223}, "Mn2": {"Vzz_1e21_V_per_m2": -0.18, "asymmetry": 0.0, "isotope": "55Mn", "quadrupole_coupling_size_MHz": 1.42, "highest_NQR_line_MHz": 0.425}, "Ga": {"Vzz_1e21_V_per_m2": -3.5, "asymmetry": 0.0, "Vzz_axis": "along c (towards a neighbouring Ge)", "isotope": "69Ga", "quadrupole_coupling_size_MHz": 14.5, "highest_NQR_line_MHz": 7.23}, "Ge": {"Vzz_1e21_V_per_m2": -10.0, "asymmetry": 0.0, "isotope": "73Ge", "quadrupole_coupling_size_MHz": 47.4, "highest_NQR_line_MHz": 7.9}}}, "structure": {"cell": {"a": 2.894, "c": 14.995}, "sites": [["Mn", "2a", 0, 0, 0], ["Mn", "2a", 0, 0, 0.3879], ["Ga", "2a", 0, 0, 0.6105], ["Ge", "2a", 0, 0, 0.7773]], "relaxed_in": "r²SCAN", "starting_structure": "a calculated one from the Open Quantum Materials Database"}, "ground_state": {"method": "r²SCAN", "program": "dft", "energy_above_hull_meV_per_atom": 88, "magnetic_order": "ferrimagnetic"}, "notes_on_the_results": {"notes": ["By Löwdin's projections, Ga's p orbital along the axis of Vzz holds 0.86 electrons, and the two across it 0.76 each on average. These counts move charge from anions to cations, so they compare only between sites with like neighbours, and to about 0.03 electron. In our tests an imbalance of under 0.2 electron followed the gradient poorly.", "At Mn1, Mn2 and Ge, a coarser mesh of k-points may change the gradient by up to a quarter, or by 0.04 × 10²¹ V/m² where it is small.", "The remaining notes are on the crystal's structure and ground state.", "Its opposed Mn moments are equal, as in an antiferromagnet, and it counts as ferrimagnetic only because no symmetry relates their sites."]}, "run_times": {"this_property": ["r²SCAN single point with electric field gradients, 2 runs (4 atoms, spin-polarised): 50 s (6,400 k-points) and 2.5 min (16,000 k-points) on 16 vCPUs (AMD EPYC).", "r²SCAN single point (4 atoms, 3,456 k-points, spin-polarised): 2.3 min on 4 vCPUs (AMD EPYC).", "Together these used 63 vCPU-minutes."]}}